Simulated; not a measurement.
{"formula": "GaN", "space_group": "P6_3mc", "property": "a dopant's or impurity's charge states, levels and formation energy", "of": {"defect": "Gd on Ga's site"}, "series": ["Guests on Ga's site in GaN (P6_3mc)", "Gd on Ga's site in different crystals"], "results": {"r²SCAN": {"method": {"name": "r²SCAN supercell at one k-point, searched from several starting structures in PBEsol, corrected for its size, and set against HSE06's band edges, with the energies of the states that are stable or nearly so from a larger supercell of 140 atoms, with the 4f electrons of Gd held in the core, as many as Gd³⁺ has", "program": "VASP 6.6.1 for the supercells and the alignment of the band edges, and our DFT code for the host's permittivities, gap in HSE06 and competing phases, with our own scripts for the search, the relaxations and the size correction", "known_error": "As it's run here, against 16 measured levels of s and p elements on a site (12 in Si or Ge), this method was 0.09 eV off on average, or 7% of the gap (34% at worst), where guessing mid-gap is 31% off. That passed our mark. It gave no value for 2 more. The tests of the method as it's run here weren't blind: the calculation, and our rules for which values count, were refined after results on those cases had been seen, though nothing was fitted to them. Any level at which the 4f shell of Gd gains or loses an electron is missing, and so is any charge that needs one. Formation energies were checked only for 8 interstitial 3d metals in Si, and were 0.43 eV (16%) from measured ones on average, and mostly too low.", "formation_energies": "They are VASP's, all raised by 0.15 eV, which is our DFT code's difference from it on single points at a charge of 0, each with its own elements. That is because VASP's PAW files here are lighter."}, "values": {"host_band_gap_in_HSE06_eV": 3.21, "stable_charges": [0], "transition_levels": [], "formation_energy_with_fermi_level_at_valence_band_top_eV": {"0": 1.8}, "formation_energy_with_fermi_level_in_mid_gap_eV": 1.8, "growth_for_these_energies": {"favours_the_defect": "most", "chemical_potentials_from_elements_at_0_K_eV": {"Gd": -2.62, "Ga": -0.27}, "in_equilibrium_with": ["solid GdN from the Materials Project"]}}, "bader_charges": {"method": "Bader's partition of r²SCAN's density in our DFT code, on VASP's structures and spins, in units of e. They are usually much smaller than formal charges.", "by_the_cell's_charge": {"0": {"guest": 1.88, "atom_that_it_replaces": 1.67, "nearest_neighbours": [{"element": "N", "count": 4, "mean_charge": -1.71, "in_the_perfect_crystal": -1.67}]}}}, "second_code": {"method": "Our DFT code repeated the stable states in r²SCAN as single points on VASP's structures and spins, with its own PAW files and its own energies of the elements. It then searched each for a lower electronic state, with the spin free and the atoms held. The structures, the band edges, any change in a larger supercell and any hydrogen-like estimate are taken from the first calculation, so those aren't checked.", "formation_energy_from_the_elements_in_mid_gap": {"VASP_eV": -0.7, "dft_eV": -0.55, "difference_as_percent": 21.5}, "search_by_charge": {"0": "It found no state more than 0.05 eV lower."}}}, "HSE06": {"method": {"name": "HSE06 supercell at one k-point, with the atoms relaxed from where r²SCAN left them after a search in PBEsol, and corrected for its size, with r²SCAN's changes of energy in a larger supercell of 140 atoms, with the 4f electrons of Gd held in the core, as many as Gd³⁺ has", "program": "Our DFT code, after the semilocal runs in VASP 6.6.1, with our own scripts for the search, the relaxations and the size correction", "known_error": "As it's run here, against 18 measured levels of s and p elements on a site (13 in Si or Ge), this method was 0.08 eV off on average, or 9% of the gap (36% at worst), and mostly too high, where guessing mid-gap is 32% off. That passed our mark. The tests of the method as it's run here weren't blind: the calculation, and our rules for which values count, were refined after results on those cases had been seen, though nothing was fitted to them. Any level at which the 4f shell of Gd gains or loses an electron is missing, and so is any charge that needs one."}, "values": {"host_band_gap_eV": 3.21, "stable_charges": [0], "transition_levels": []}}, "DD-RSH-CAM": {"method": {"name": "DD-RSH-CAM supercell at one k-point, with the atoms relaxed from where r²SCAN left them after a search in PBEsol, and corrected for its size, with r²SCAN's changes of energy in a larger supercell of 140 atoms, with the 4f electrons of Gd held in the core, as many as Gd³⁺ has", "program": "Our DFT code, after the semilocal runs in VASP 6.6.1, with our own scripts for the search, the relaxations and the size correction", "known_error": "As it's run here, against 16 measured levels of s and p elements on a site (13 in Si or Ge), this method was 0.10 eV off on average, or 10% of the gap (42% at worst), and mostly too high, where guessing mid-gap is 31% off. That passed our mark. It gave no value for 2 more. The tests of the method as it's run here weren't blind: the calculation, and our rules for which values count, were refined after results on those cases had been seen, though nothing was fitted to them. Any level at which the 4f shell of Gd gains or loses an electron is missing, and so is any charge that needs one."}, "values": {"host_band_gap_eV": 3.63, "stable_charges": [0], "transition_levels": []}}}, "agreement": "The functionals r²SCAN, HSE06 and DD-RSH-CAM agree that this defect stays neutral, with no donor or acceptor level. These results aren't independent: the hybrids start from r²SCAN's structures and spins, or from each other's, and try no other charge, and r²SCAN takes HSE06's band edges.", "formation_energy_from_the_elements_in_mid_gap": {"about": "The guest comes from its element at 0 K, and any atom that it replaces returns to its own, so no compound limits their chemical potentials. The Fermi level is in the middle of HSE06's gap, and each method has its own lowest charge there. The elements have r²SCAN's structures and magnetic orders in each method, but for weak moments and moves worth under 0.05 eV, and any change that r²SCAN found in a larger supercell is added in each. Unless it's noted otherwise, the r²SCAN and rev-vdW-DF2 values are VASP's, shifted by our DFT code's difference from it on single points in r²SCAN. The HSE06 value comes from the same code and supercells as its levels, with no dispersion forces. The rev-vdW-DF2 value comes from single points in VASP on r²SCAN's structures and spins, at each charge within 0.5 eV of the lowest in r²SCAN. HSE06's and rev-vdW-DF2's formation energies haven't been checked against measurements. The 4f electrons of Gd are held in the core, in the metal too, which may move all these values alike by some tenths of an eV.", "r²SCAN": {"program": "VASP, shifted towards our DFT code", "charge": 0, "energy_eV": -0.55}, "HSE06": {"program": "our DFT code", "charge": 0, "energy_eV": -0.4, "by_charge_with_fermi_level_at_valence_band_top_eV": {"0": -0.4}}, "rev-vdW-DF2": {"program": "VASP, shifted towards our DFT code", "charge": 0, "energy_eV": -0.37}, "agreement": {"on_the_sign": "they agree", "spread_eV": 0.18, "spread_as_percent_of_the_mean_size": 41}}, "explaining_quantities": {"about": "These are for the first supercell, and the charges that came out stable, except those whose energy is only an estimate. Each functional relaxes from the last one's structure, and stops once it's predicted to gain under 8 meV more (16 in r²SCAN, after its first step), so distances may be a few hundredths of an Å off its own minimum, or still the last one's. One k-point can split bonds that should be equal, by as much as 6% for a soft centre in a narrow gap, and so a splitting of that size doesn't show a real distortion. A guest's move off its site may be false too. Orbitals are Kohn–Sham ones at the supercell's one k-point, which misses the band edges, and count from that functional's own valence-band top with no correction for the cell's charge, so they aren't transition levels. The nearest atoms needn't all be bonded.", "host_band_edges_on_r²SCAN's_structure_with_the_mean_potentials_aligned": {"r²SCAN": {"valence_band_top_eV": 0.0, "conduction_band_bottom_eV": 2.33}, "HSE06": {"valence_band_top_eV": -0.56, "conduction_band_bottom_eV": 2.65}}, "host_static_permittivity_in_r²SCAN_principal_values": [9.6, 9.6, 10.6], "r²SCAN": {"moments_and_shares": "within VASP's atomic spheres", "nearest_atoms_of_the_replaced_atom_Å": {"N": [1.95, 1.95, 1.95, 1.95]}, "by_charge": {"0": {"nearest_atoms_Å": {"N": [2.19, 2.2, 2.2, 2.23]}, "guest_off_its_site_Å": 0.03, "largest_move_of_a_host_atom_Å": 0.27, "the_cell's_moment_μB": 0, "highest_filled_orbital": {"eV": -0.14, "percent_on_the_guest": 6}, "lowest_empty_orbital": {"eV": 3.37, "percent_on_the_guest": 1}}}}, "HSE06": {"moments_and_shares": "Hirshfeld's and Voronoi's, in our DFT code", "nearest_atoms_of_the_replaced_atom_Å": {"N": [1.95, 1.95, 1.95, 1.95]}, "by_charge": {"0": {"nearest_atoms_Å": {"N": [2.16, 2.18, 2.18, 2.22]}, "guest_off_its_site_Å": 0.03, "largest_move_of_a_host_atom_Å": 0.24, "the_cell's_moment_μB": 0, "highest_filled_orbital": {"eV": -0.2, "percent_on_the_guest": 1}, "lowest_empty_orbital": {"eV": 4.27, "percent_on_the_guest": 1}}}}, "DD-RSH-CAM": {"moments_and_shares": "Hirshfeld's and Voronoi's, in our DFT code", "nearest_atoms_of_the_replaced_atom_Å": {"N": [1.95, 1.95, 1.95, 1.95]}, "by_charge": {"0": {"nearest_atoms_Å": {"N": [2.17, 2.18, 2.18, 2.22]}, "guest_off_its_site_Å": 0.03, "largest_move_of_a_host_atom_Å": 0.25, "the_cell's_moment_μB": 0, "highest_filled_orbital": {"eV": -0.21, "percent_on_the_guest": 1}, "lowest_empty_orbital": {"eV": 4.8, "percent_on_the_guest": 1}}}}}, "structure": {"host": {"relaxed_in": "r²SCAN", "relaxed_by": "our DFT code", "cell": {"a": 3.184, "c": 5.184}, "sites": [["Ga", "2b", "1/3", "2/3", 0], ["N", "2b", "1/3", "2/3", 0.3768]], "starting_structure": "a calculated one from the Materials Project"}, "defect_in_r²SCAN": {"supercell_vectors_Å": [[9.552, 0.0, 0.0], [4.776, 8.272, 0.0], [0.0, 0.0, 10.369]], "the_16_nearest_atoms_from_the_guest_by_charge_Å": {"0": [["N", -1.8, -1.03, -0.72], ["N", 1.81, -1.02, -0.71], ["N", 0.02, 2.08, -0.71], ["N", 0.01, 0.01, 2.23], ["N", 0.01, 0.0, -3.16], ["Ga", -3.22, 0.0, 0.02], ["Ga", -1.61, -2.78, 0.02], ["Ga", -1.59, 2.81, 0.02], ["Ga", 1.64, -2.78, 0.02], ["Ga", -1.63, -0.94, -2.62], ["Ga", 1.65, -0.94, -2.62], ["Ga", 0.01, 1.89, -2.62], ["Ga", 1.62, 2.8, 0.02], ["Ga", 3.24, 0.0, 0.02], ["Ga", -1.6, -0.93, 2.69], ["Ga", 1.62, -0.92, 2.69]]}}}, "notes": {"on all the methods": ["Charges from +2 to −2 were calculated, in a supercell of 72 atoms whose images lie 9.6 Å apart. There, at one mean-value k-point, away from Γ, VASP relaxed 23 defect structures with PBEsol, and then, with r²SCAN, the best at each charge that the defect held. A relaxation stops, often at its first step in the second functional, once it is predicted to gain under 4 meV more in the first or 8 meV in the second (16 after its first step), and that gain is counted. One that runs out of steps may have up to 50 meV left. The size correction (after Kumagai and Oba) uses a static permittivity of 9.6 to 10.6 by axis. Of the structures in PBEsol, 4 began from random distortions, at a charge of 0. Where PBEsol left other forms near the best there, the lowest few were relaxed in r²SCAN too. That stage found no clearly lower state that is counted.", "The 4f electrons of Gd are held in the core, so any band edge, level or trapping that they would bring is left out.", "An electron that might trap itself beside it wasn't sought.", "Only the nearest neighbours are listed, so longer bonds may be left out.", "Every value leaves out spin–orbit coupling, which in r²SCAN hardly changes the host's gap.", "The host was relaxed with its symmetry kept. On a coarser k-mesh that both codes took, VASP's gap with the supercell's PAW files differs from our DFT code's in HSE06 by −0.009 eV (−0.3%), and in DD-RSH-CAM by −0.003 eV (−0.1%).", "DD-RSH-CAM's share of exact exchange comes from the electronic permittivity in r²SCAN, and wasn't made self-consistent. Fitted to the screening in the random-phase approximation on r²SCAN's bands, its inverse range is 1.44 Å⁻¹.", "The search can still miss a lower structure. In 91 settled defects of a random sample, twelve further random starting structures at each charge that they held lowered the least energy at some Fermi level by over 0.1 eV in 11, in r²SCAN's first supercell. The median of those falls was 0.4 eV (17% of the gap), and the largest 1.9 eV. Counting unstable charges too, 27 of 424 states fell by over 0.1 eV. This record's values include no such further random structures.", "To scale any error here, 0.1 eV is 3.1% of this crystal's gap in HSE06. The tests and other runs of ours that the methods' notes cite mostly used earlier builds of the programs."], "on r²SCAN": ["Aligned by the mean electrostatic potential, HSE06's valence-band top lies 0.56 eV below r²SCAN's, and its conduction-band bottom 0.32 eV above r²SCAN's, whose gap is 2.33 eV with the supercell's settings. Unless it is said below, a deep level stays put while those edges move, so its depth changes by that edge's shift.", "With r²SCAN, VASP also relaxed the states that are stable or nearly so in a larger supercell, of 140 atoms whose images lie 12.2 Å apart, and corrected them likewise. That changed their energies by −0.10 eV at 0. The results include those changes, while the structures are the first cell's. Any other charge takes the change of the nearest one that was repeated. Counting from the valence-band top, the first cell alone gave no level in the gap. A still larger cell might move the formation energy by up to as much again, either way.", "The defect is neutral at every Fermi level, with no level in the gap.", "At a charge of 0, it has 4 N at 2.19 to 2.23 Å, where Ga had 4 N at 1.95 Å.", "With the Fermi level at the valence-band top, the formation energy is 4.66 eV at a charge of +2. By these runs that charge is never stable, and in a larger cell the defect may not keep it.", "N₂ is taken as no richer than at 1000 K and 1 bar, and all else is at 0 K.", "The supercell's shape and volume were held, and the strain around this Gd reaches its images, so the formation energies may be too high or too low.", "HSE06 often makes so wide a gap too narrow, by a few tenths of an eV or, in the widest, by over 2 eV, so levels may lie further from one edge or both than is given, and one just inside the true gap may be missed. The edges' error also passes into the formation energies of charged states, and of those with a shallow or localised carrier.", "The chemical potentials rest on energies at 0 K in r²SCAN, by our DFT code, of the elements, the host and any competing phases, each relaxed within its symmetry and searched for lower magnetic states in small cells. Those phases were picked from lists of known and predicted crystals by earlier calculations and learned potentials' estimates, so one may have been missed. Unmeasured cells that seem to be only the host with a little of the guest weren't counted.", "The formation energy depends only on the difference between the two chemical potentials, and other pairs may give the same.", "In our DFT code's runs too the 4f electrons of Gd were held in the core, which can put a potential that is counted from the metal some tenths of an eV off."], "on HSE06": ["Our DFT code then relaxed the perfect cell and two of the defect's structures in HSE06, on the same lattice. The perfect cell's atoms hardly moved. The valence-band top and the gap of 3.21 eV are HSE06's by our DFT code for the crystal's own cell, whose atoms were relaxed likewise, but on a k-mesh and with its symmetry kept. That hardly changed the gap.", "At each structure's end our DFT code searched for a lower electronic state, with the net spin free. The atoms were held in that search, so it can miss a state that is lower only once they have moved. For the states that count it found none more than 0.03 eV lower.", "With r²SCAN, VASP also relaxed the states that are stable or nearly so in a larger supercell, of 140 atoms whose images lie 12.2 Å apart, and corrected them likewise. That changed their energies by −0.10 eV at 0. HSE06 wasn't run in that cell, and its energies at those charges are given the same changes. Any other charge takes the change of the nearest one that was repeated.", "The defect is neutral at every Fermi level, with no level found in the gap. No positive state was found to be stable in the gap. No negative state was found to be stable in the gap.", "Counting from the valence-band top, the study from r²SCAN's energies, in the same gap, has no level in the gap.", "At a charge of 0, it has 4 N at 2.16 to 2.22 Å, where Ga had 4 N at 1.95 Å.", "The defect's own relaxation in HSE06 gained 0.02 eV at +2 and 0.01 eV at 0.", "HSE06 often makes so wide a gap too narrow, by a few tenths of an eV or, in the widest, by over 2 eV, so levels may lie further from one edge or both than is given, and one just inside the true gap may be missed."], "on DD-RSH-CAM": ["Our DFT code then relaxed the perfect cell and two of the defect's structures in DD-RSH-CAM, on the same lattice. The perfect cell's atoms hardly moved. The valence-band top and the gap of 3.63 eV are DD-RSH-CAM's by our DFT code for the crystal's own cell, whose atoms were relaxed likewise, but on a k-mesh and with its symmetry kept. That hardly changed the gap. DD-RSH-CAM's share of exact exchange falls from 100% at short range to 18% at long range, which is the inverse of the crystal's electronic permittivity, and is half way between at 0.3 Å.", "At each structure's end our DFT code searched for a lower electronic state, with the net spin free. The atoms were held in that search, so it can miss a state that is lower only once they have moved. For the states that count it found none more than 0.03 eV lower.", "With r²SCAN, VASP also relaxed the states that are stable or nearly so in a larger supercell, of 140 atoms whose images lie 12.2 Å apart, and corrected them likewise. That changed their energies by −0.10 eV at 0. DD-RSH-CAM wasn't run in that cell, and its energies at those charges are given the same changes. Any other charge takes the change of the nearest one that was repeated.", "The defect is neutral at every Fermi level, with no level found in the gap. No positive state was found to be stable in the gap. No negative state was found to be stable in the gap.", "Counting from the valence-band top, the study from r²SCAN's energies, in HSE06's gap of 3.2 eV, has no level in the gap.", "At a charge of 0, it has 4 N at 2.17 to 2.22 Å, where Ga had 4 N at 1.95 Å.", "The defect's own relaxation in DD-RSH-CAM gained 0.03 eV at +2 and 0.01 eV at 0."]}, "run_times": ["HSE06 single point, with a search for lower states, in our DFT code (72 atoms): 183 s on 8 vCPUs (AMD EPYC).", "HSE06 relaxation, with a search for lower states, in our DFT code (72 atoms): 93 s on 8 vCPUs (AMD EPYC).", "HSE06 band edges of the host in our DFT code (4 atoms): 6 s on 16 vCPUs (AMD EPYC).", "HSE06 relaxation of the host's own cell in our DFT code (4 atoms): 14 s on 8 vCPUs (Intel Xeon).", "HSE06 band edges of the host in our DFT code (4 atoms): 13 s on 8 vCPUs (AMD EPYC).", "HSE06 relaxation, with a search for lower states, in our DFT code, 2 runs (72 atoms): 18 to 20 s each on one H200.", "DD-RSH-CAM single point, with a search for lower states, in our DFT code (72 atoms): 326 s on 8 vCPUs (AMD EPYC).", "DD-RSH-CAM relaxation, with a search for lower states, in our DFT code (72 atoms): 157 s on 8 vCPUs (AMD EPYC).", "DD-RSH-CAM band edges of the host in our DFT code (4 atoms): 7 s on 16 vCPUs (AMD EPYC).", "DD-RSH-CAM relaxation of the host's own cell in our DFT code (4 atoms): 15 s on 8 vCPUs (AMD EPYC).", "DD-RSH-CAM band edges of the host in our DFT code (4 atoms): 21 s on 8 vCPUs (Intel Xeon).", "DD-RSH-CAM relaxation, with a search for lower states, in our DFT code, 2 runs (72 atoms): 22 to 28 s each on one H200.", "HSE06 single point of a reference in our DFT code, 2 runs (2 to 4 atoms): 35 to 38 s each on 8 vCPUs (AMD EPYC).", "r²SCAN single point, with a search for lower states, in our DFT code, 2 runs (72 atoms): 39 to 59 s each on 8 vCPUs (AMD EPYC).", "r²SCAN single point of a reference in our DFT code, 2 runs (2 to 4 atoms): 4 s each on 8 vCPUs (AMD EPYC)."]}